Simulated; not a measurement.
{"formula": "LaMgAu2Ga", "space_group": "I-4m2", "property": "orbital make-up of the electronic states", "method": {"name": "r²SCAN, with Löwdin's projections of the states", "program": "our DFT code", "known_error": "In our tests on 61 crystals, our DFT code and VASP agreed within 0.05 eV on a centre and 1 point on a share nine times in ten, but another choice of orbitals often changes a share by 10 to 60% of itself, and typically moves a centre by 0.1 eV, or by 0.3 for an early metal's d and 0.7 for a metal's p."}, "notes": ["Our DFT code projects the states on free atoms' orbitals, made orthogonal by Löwdin's method, and our own script averages over energy, so counts and shares are approximate.", "A shell's centre is the mean energy of the middle 80% of its filled states, over all its element's atoms, and its marks are the means around their 10% and 90% points. Its count includes its share of the bonds, so a formally empty shell has one too.", "Energies are from the Fermi level, and states are counted down to −12 eV, or −17 for La 5d, Ga 4s and Ga 4p. A shell may have gaps between its marks, so its centre is a mean and needn't be a level. Weight in a distant band can pull a mark far out, and the centre too.", "Densities of states are of both spins, and are converged to about 5%, except beside narrow peaks and in dips. Those at the Fermi level are averaged over about 0.1 eV, so beside a steep edge they take in its tail.", "The rest of the states lies in shells that aren't named, such as most elements' outer s, or in no orbital, as between the atoms. Most metals' empty p shells aren't projected on, so their neighbours' counts and shares take in part of that weight.", "The d shell of La is wide enough to take in part of the neighbours' states, so its weight in the filled states and at the Fermi level can be too high.", "The f shell of La is empty in the free atom, so its count is mixed in from other states, and its weight in the filled states and at the Fermi level depends much on the projection.", "These states are calculated without spin–orbit coupling, which would split Au 5d."], "values": {"filled_shells": {"La 5d": {"electrons_per_atom": 2.2, "centre_eV": -2.44, "lower_mark_eV": -6.1, "upper_mark_eV": -0.2}, "La 4f": {"electrons_per_atom": 0.2, "centre_eV": -1.94, "lower_mark_eV": -5.4, "upper_mark_eV": -0.1}, "Au 5d": {"electrons_per_atom": 9.6, "centre_eV": -5.11, "lower_mark_eV": -6.0, "upper_mark_eV": -4.1}, "Ga 4s": {"electrons_per_atom": 1.5, "centre_eV": -6.33, "lower_mark_eV": -8.6, "upper_mark_eV": -1.7}, "Ga 4p": {"electrons_per_atom": 2.7, "centre_eV": -2.91, "lower_mark_eV": -6.1, "upper_mark_eV": -0.3}}, "states_at_the_fermi_level_per_eV_per_atom": 0.6, "mean_states_per_eV_per_atom_in_ranges_from_the_fermi_level": {"−1.5 to 0 eV": 0.48, "−0.3 to 0 eV": 0.59, "0 to 0.3 eV": 0.69, "0 to 1.5 eV": 0.5}, "shares_at_the_fermi_level_percent": {"La 5d": 34, "Ga 4p": 29, "Au 5d": 6, "La 4f": 5, "Ga 4s": 2, "the rest": 24}, "states_at_the_fermi_level_per_eV_per_atom_of_its_element": {"La 5d": 1.02, "La 4f": 0.14, "Au 5d": 0.091, "Ga 4s": 0.049, "Ga 4p": 0.87}}, "structure": {"cell": {"a": 4.226, "c": 12.279}, "sites": [["La", "2a", 0, 0, 0], ["Mg", "2c", 0, 0.5, 0.25], ["Au", "4e", 0, 0, 0.3861], ["Ga", "2d", 0, 0.5, 0.75]], "relaxed_in": "r²SCAN", "starting_structure": "a calculated one from the Alexandria database"}, "ground_state": {"method": "r²SCAN", "program": "our DFT code", "energy_above_hull_meV_per_atom": 63, "magnetic_order": "none"}, "notes_on_the_results": {"notes": ["Within 1.5 eV of the Fermi level the density of states, per eV and atom and averaged over about 0.1 eV, is highest (0.90) at the upper end of that range. Within 1.5 eV of the Fermi level it is lowest (0.29) at +1.00 eV."]}, "run_times": {"this_property": ["Our DFT code, r²SCAN single point with density of states (5 atoms, 9×9×9 k-mesh, 17×17×17 k-mesh for the density of states): 63 s on 16 vCPUs (Intel Xeon)."]}}